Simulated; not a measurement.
{"formula": "MgCrPd6", "space_group": "P4/mmm", "property": "magnetic ground state among collinear orders", "method": {"name": "r²SCAN", "program": "dft", "known_error": "On metals of V to Ni other than oxides and halides in our tests, it told rightly whether a magnet has a net moment or is an antiferromagnet in 82 of 96, made strong magnets' net moments 14% too large on average, and gave moments to 13 of 22 that have no magnetic order. Its competing phases and elements may have used any of our builds. Put on one zero, their energies agreed within 0.13 meV per atom in nine of ten, but about one magnetic run in fifty ended in another state."}, "notes": ["The moments are spins alone, and a site's is that within a sphere whose radius is about 0.4 of its atom's shortest bond.", "Plain r²SCAN's moments in the antiferromagnetic metals that we tested were about right where the measured ones are large, but 1 to 2 μB too high where those are about 2 μB or less. Plain r²SCAN also gives moments, small or large, to many metals that have no magnetic order."], "caution": "Some of these results are doubtful; see the notes after them.", "values": {"magnetic_order": "antiferromagnetic", "kind_of_order_is_decided_in_this_method": true, "net_moment_μB_per_formula_unit": 0.0, "site_moments_μB": {"Cr": [3.36, -3.36]}, "list_of_orders": [{"order": "the ground state's order (spins opposed in all of the Cr–Cr pairs at 3.91 Å and all at 7.82 Å)", "energy_meV_per_magnetic_atom": -165}, {"order": "spins opposed in all of the Cr–Cr pairs at 3.91 Å and none at 7.82 Å", "energy_meV_per_magnetic_atom": -149}, {"order": "spins opposed in half of the Cr–Cr pairs at 3.91 Å and none at 7.82 Å", "energy_meV_per_magnetic_atom": -89}, {"order": "spins opposed in half of the Cr–Cr pairs at 3.91 Å and all at 7.82 Å", "energy_meV_per_magnetic_atom": -64}, {"order": "parallel spins", "energy_meV_per_magnetic_atom": 0}]}, "structure": {"cell": {"a": 3.907, "c": 7.838}, "sites": [["Mg", "1a", 0, 0, 0], ["Cr", "1b", 0, 0, 0.5], ["Pd", "1c", 0.5, 0.5, 0], ["Pd", "1d", 0.5, 0.5, 0.5], ["Pd", "4i", 0, 0.5, 0.2542]], "relaxed_in": "r²SCAN", "starting_structure": "a calculated one from the Alexandria database"}, "ground_state": {"method": "r²SCAN", "program": "dft", "energy_above_hull_meV_per_atom": 0}, "notes_on_the_results": {"notes": ["By their coarse meshes of k-points, the list's energies can be several meV off.", "Spins are opposed in all of the Cr–Cr pairs at 3.91 Å and in none at 5.52 Å. The spins form alternating (111) layers, 2.6 Å apart.", "This is the lowest state found from six collinear starts. The list's distances and energies, per Cr, are from rougher runs with fewer k-points, on the structure relaxed from parallel spins. With the two compared states relaxed and with the full k-points, this state lies 165 meV per Cr below parallel spins. The list leaves out further states, from −46 up."]}}